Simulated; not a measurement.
{"title": "On NiCl₂(10-14), HCOOH hands one HCOO to one Ni atom, and leaves with one of the surface's halogen atoms", "sort": "barrier of a ligand exchange", "process": "A model of a step in thermal atomic layer etching. Materials and reagents are varied systematically, so this pair needn't be a known or workable etch.", "equation": "Cl* + HCOOH → HCOO* + HCl", "notation": "A star marks what is bound to the surface. Each gas is the one written molecule, though some would condense or form dimers, as those of Al and Ga do strongly.", "surface": "NiCl₂(10-14). The reacting atom is one of the top Ni atoms, chosen for its low coordination. It starts with 5 Cl as neighbours, of which no Cl is terminal. Only paths that hand the ligand to that atom were searched.", "series": [{"series": "On chlorides, heavier halides and chlorinated surfaces, HCOOH hands one HCOO to a metal atom, and leaves with one of the surface's halogen atoms", "what_changes": "the surface", "here": "NiCl₂(10-14)"}, {"series": "On the (10-14) face of a dichloride of the CdCl₂ type, HCOOH hands one HCOO to a metal atom, and leaves with one of the surface's halogen atoms", "what_changes": "the compound", "here": "NiCl₂"}, {"series": "On NiCl₂(10-14), HL hands one L to one Ni atom, and leaves with one of the surface's halogen atoms", "what_changes": "the ligand L", "here": "HCOO"}], "method": {"slab": "The slab was cut from the crystal, at r²SCAN+rVV10's lattice, as a stoichiometric and nonpolar one whose ending the learned potential PET-MAD chose. Both its sides were relaxed in r²SCAN+rVV10 before its lowest atoms were held. Its ions start in high spin, all parallel. The searches for lower electronic states keep that order, and no Hubbard U is used. For this record DFT relaxed all but the 18 held atoms of the slab's 72 (Ni₂₄Cl₄₈), in a periodic cell of 12.48 by 12.48 Å at 112° (1.44 nm²) that is 25 Å high.", "dft": "Plane-wave PAW DFT, with a cutoff of 540 eV (around which the plane waves fade out), the Γ point alone, Gaussian smearing of 0.02 eV and a dipole correction. Each gas is one molecule in a box, at the same cutoff. Structures were converged on r²SCAN+rVV10's own forces, to 0.03 eV/Å unless a doubt says otherwise, by our optimiser, in which a learned potential only chooses the next point. Each energy is then a single point with a search for lower electronic states, magnetic ones included. The values in HSE06-D3(BJ), rev-vdW-DF2, RPBE and ωB97M-V are such single points on r²SCAN+rVV10's structures, and not those methods' own minima or saddles. RPBE has no dispersion term, so can put a state that dispersion binds, as it does a large adsorbed molecule, far too high.", "search": "Paths were searched with the potential PET-MAD (PET-MAD-S 1.6, learned from r²SCAN without spin), with D3(BJ) added. From 32 choices of reacting atoms it relaxed 194 poses with the bonds half made, tried to climb from 32 of them to saddles, and drove the bonds from 20 other starts, and found 29 paths, repeats included. The choices were of these sorts: H goes to a bridging Cl of the same Ni atom; H goes to a bridging Cl that isn't bonded to that Ni atom. 3 of the lowest paths were then tried in DFT. The record gives one that runs downhill from the gas if there is one, and otherwise the lowest, preferring those without side reactions. Each saddle has a negative curvature in DFT, and was followed down on both sides. A lower path, or another reaction altogether, may exist. Any barrier between the gas and the path's start wasn't searched for in DFT. Where a path's products lie above its saddle, it was ranked mostly by their energy in the potential. That potential was shown Mg in place of Ni, and Zn for the reacting atom. The potential also searched for deeper bound states, from about 30 starts in which the ligand had already passed. In r²SCAN+rVV10, none had a rise to the products over 0.1 eV above the path's largest.", "zero_point_terms": "They are harmonic, from the vibrations of 15 atoms at and around the reacting bonds, with all the others held."}, "known_errors": ["This sort missed our check against the temperatures at which chlorosilanes begin to exchange Cl for F on fluoride powders, which tests only an order. Over 14 cases, the path's highest point over the free reagent in r²SCAN+rVV10 put 16 of 22 like pairs (73%) in the measured order, where the mark was 75% and chance gives 50%. No other reagent or sort of surface was tested. Si(CH₃)₄, which doesn't react, lay above SiCl₄ on 5 of the 5 fluorides that have both values, where the mark was 5 of 6. No single step's measured barrier was found.", "A search with twice the effort and another seed led DFT to a highest saddle or a product over 0.1 eV lower in 8 of 28 repeated cases (by up to 1.19 eV), and to another sort of outcome in 3. On bare oxides alone, it found a lower one in 4 of 7. A finer k-mesh changed 14 cases' energies by 0.003 eV on average (0.4% of their mean size), and by at most 0.01.", "Molecules and crystals passed our check of the changes between like cases, against measured or tabulated enthalpies, which include the vibrations that these energies lack. r²SCAN+rVV10's mean errors, with their shares of the enthalpies' mean size, were 0.17 eV (5%) for 19 sublimations of halides, 0.10 eV (9%) for 13 gaseous dimers and adducts, 0.31 eV (33%) for 9 gas reactions that each exchange two to four F for Cl (half of it from InF₃ alone) and 0.33 eV (35%) for 4 reactions that form gaseous acetylacetonates. In the first two groups its values mostly lie above the enthalpies. On r²SCAN+rVV10's structures the four shares were 4, 8, 50 and 52% in HSE06-D3(BJ); 11, 10, 39 and 46% in rev-vdW-DF2; 43, 42, 41 and 53% in RPBE; 4, 5, 35 and 24% in ωB97M-V.", "Energies are electronic ones, extrapolated to no smearing, with no zero-point, thermal or entropy terms and no spin–orbit coupling. They hold for this slab and coverage, and the slab's size wasn't varied for this case."], "reacting_bonds": {"site_and_mechanism": "H goes to a bridging Cl of the same Ni atom", "bonds_to_form": ["O76–Ni23", "H73–Cl61"], "bonds_to_break": ["H73–O74"], "bonds_free_to_break_or_stay": ["Cl61–Ni23", "Cl61–Ni24"]}, "outcome": "One saddle was found on the path. The step's largest rise is from the path's start to the products apart.", "values": [{"quantity": "barrier", "definition": "The energy of the saddle less that of the path's start.", "eV": {"r²SCAN+rVV10": 1.11, "HSE06-D3(BJ)": 1.2, "rev-vdW-DF2": 1.15, "RPBE": 1.3, "ωB97M-V": 1.08}, "agreement": "The slab's 4 methods with dispersion span 0.12 eV, or 11% of r²SCAN+rVV10's value.", "zero_point_term_to_add_eV": {"r²SCAN+rVV10": -0.13}}, {"quantity": "saddle's energy from the gas", "definition": "The energy of the saddle less that of the reactants apart. It's negative where the saddle lies below the gas's level.", "eV": {"r²SCAN+rVV10": 0.09, "HSE06-D3(BJ)": 0.3, "rev-vdW-DF2": 0.32, "RPBE": 1.01, "ωB97M-V": 0.11}, "agreement": "The slab's 4 methods with dispersion agree on the sign, and span 0.23 eV. RPBE, without dispersion, has the same sign as r²SCAN+rVV10.", "zero_point_term_to_add_eV": {"r²SCAN+rVV10": -0.07}}, {"quantity": "reverse barrier", "definition": "The energy of the saddle less that of the path's end.", "eV": {"r²SCAN+rVV10": 0.03, "HSE06-D3(BJ)": 0.03, "rev-vdW-DF2": 0.02, "RPBE": 0.07, "ωB97M-V": 0.05}, "agreement": "The slab's 4 methods with dispersion span 0.03 eV.", "zero_point_term_to_add_eV": {"r²SCAN+rVV10": -0.02}}, {"quantity": "largest rise", "definition": "Each method's own largest rise from one state to a later one, between the reactants and the products, among the states that it calculated. In r²SCAN+rVV10 it's from the path's start to the products apart.", "eV": {"r²SCAN+rVV10": 1.38, "HSE06-D3(BJ)": 1.41, "rev-vdW-DF2": 1.32, "RPBE": 1.3, "ωB97M-V": 1.32}, "agreement": "The slab's 4 methods with dispersion span 0.09 eV, or 7% of r²SCAN+rVV10's value.", "zero_point_term_to_add_eV": {"r²SCAN+rVV10": -0.17}}, {"quantity": "adsorption energy", "definition": "The energy of the path's start less that of the reactants apart. It's negative where the gas binds, before it reacts. Only places near the reacting sites were searched.", "eV": {"r²SCAN+rVV10": -1.01, "HSE06-D3(BJ)": -0.89, "rev-vdW-DF2": -0.82, "RPBE": -0.3, "ωB97M-V": -0.97}, "agreement": "The slab's 4 methods with dispersion agree on the sign, and span 0.19 eV, or 19% of r²SCAN+rVV10's value. RPBE, without dispersion, has the same sign as r²SCAN+rVV10.", "zero_point_term_to_add_eV": {"r²SCAN+rVV10": 0.06}}, {"quantity": "reaction energy", "definition": "The energy of the products apart less that of the reactants apart. It's negative where the step releases energy. The surface after was relaxed from this path's end, and may not be in its lowest form.", "eV": {"r²SCAN+rVV10": 0.37, "HSE06-D3(BJ)": 0.52, "rev-vdW-DF2": 0.49, "RPBE": 0.62, "ωB97M-V": 0.36}, "agreement": "The slab's 4 methods with dispersion agree on the sign, and span 0.16 eV, or 43% of r²SCAN+rVV10's value. RPBE, without dispersion, has the same sign as r²SCAN+rVV10.", "zero_point_term_to_add_eV": {"r²SCAN+rVV10": -0.11}}, {"quantity": "reaction energy before anything leaves", "definition": "The energy of the path's end less that of the reactants apart.", "eV": {"r²SCAN+rVV10": 0.06, "HSE06-D3(BJ)": 0.27, "rev-vdW-DF2": 0.3, "RPBE": 0.94, "ωB97M-V": 0.06}, "agreement": "The slab's 4 methods with dispersion agree on the sign, and span 0.24 eV. RPBE, without dispersion, has the same sign as r²SCAN+rVV10.", "zero_point_term_to_add_eV": {"r²SCAN+rVV10": -0.05}}, {"quantity": "desorption energy of what leaves", "definition": "The energy of the products apart less that of the path's end. It includes the surface's relaxation afterwards, and no barrier to it was searched for.", "eV": {"r²SCAN+rVV10": 0.31, "HSE06-D3(BJ)": 0.25, "rev-vdW-DF2": 0.2, "RPBE": -0.32, "ωB97M-V": 0.3}, "agreement": "The slab's 4 methods with dispersion agree on the sign, and span 0.11 eV, or 35% of r²SCAN+rVV10's value. RPBE, without dispersion, has the opposite sign to r²SCAN+rVV10.", "zero_point_term_to_add_eV": {"r²SCAN+rVV10": -0.06}}], "rate_constants": {"about": "log₁₀ of rates in s⁻¹ over one saddle at one site, by harmonic transition-state theory. Each takes its method's energies, and r²SCAN+rVV10's quantum vibrations of the atoms that the zero-point terms cover, with those under 50 cm⁻¹ raised to that. The spread is that of the methods with dispersion. It isn't the whole error, since tunnelling, other paths, anharmonic motion and the other atoms' entropy are left out. None is given where a barrier is too low for the theory, or from a molecule that the method binds by under 3kT. They haven't been checked against measurements, and aren't rates of growth or etching.", "tables": [{"of": "From the gas over the saddle. It's for a free site and an ideal gas at 1 Torr, and holds while adsorbed molecules mostly desorb again. None is given where they would mostly fill the site. The products lie above this saddle, so the whole step can be far slower.", "rates": [{"celsius": 150, "log10_per_second": {"r²SCAN+rVV10": 0.1, "HSE06-D3(BJ)": -2.4, "rev-vdW-DF2": -2.6, "RPBE": -10.8, "ωB97M-V": -0.1}, "spread_in_decades": 2.7}, {"celsius": 250, "log10_per_second": {"r²SCAN+rVV10": 0.3, "HSE06-D3(BJ)": -1.7, "rev-vdW-DF2": -1.9, "RPBE": -8.5, "ωB97M-V": 0.1}, "spread_in_decades": 2.2}, {"celsius": 350, "log10_per_second": {"r²SCAN+rVV10": 0.4, "HSE06-D3(BJ)": -1.3, "rev-vdW-DF2": -1.4, "RPBE": -7.0, "ωB97M-V": 0.3}, "spread_in_decades": 1.8}]}, {"of": "From the path's start over the saddle. The molecule can desorb instead, so this doesn't rank gases by how readily they react. The products lie above this saddle, so the whole step can be far slower.", "rates": [{"celsius": 150, "log10_per_second": {"r²SCAN+rVV10": 0.7, "HSE06-D3(BJ)": -0.4, "rev-vdW-DF2": 0.2, "RPBE": -1.7, "ωB97M-V": 1.0}, "spread_in_decades": 1.4}, {"celsius": 250, "log10_per_second": {"r²SCAN+rVV10": 3.0, "HSE06-D3(BJ)": 2.1, "rev-vdW-DF2": 2.6, "RPBE": 1.1, "ωB97M-V": 3.2}, "spread_in_decades": 1.1}, {"celsius": 350, "log10_per_second": {"r²SCAN+rVV10": 4.6, "HSE06-D3(BJ)": 3.8, "rev-vdW-DF2": 4.2, "RPBE": 3.0, "ωB97M-V": 4.8}, "spread_in_decades": 1.0}]}, {"of": "Backwards from the path's end over the saddle. The molecule can desorb instead, so this doesn't rank gases by how readily they react.", "rates": [{"celsius": 150, "log10_per_second": {"r²SCAN+rVV10": null, "HSE06-D3(BJ)": null, "rev-vdW-DF2": null, "RPBE": null, "ωB97M-V": 12.0}}, {"celsius": 250, "log10_per_second": {"r²SCAN+rVV10": null, "HSE06-D3(BJ)": null, "rev-vdW-DF2": null, "RPBE": null, "ωB97M-V": 12.1}}, {"celsius": 350, "log10_per_second": {"r²SCAN+rVV10": null, "HSE06-D3(BJ)": null, "rev-vdW-DF2": null, "RPBE": null, "ωB97M-V": 12.2}}]}]}, "notes": ["The potential also found a route to the products apart with no saddle, whose top it puts at +0.3 eV, so the gas may be able to leave without crossing this one."], "states": {"about": "All of these are r²SCAN+rVV10's, unless a key names another method. An atom's number is its place in the cell, and a bonded neighbour is any atom within about 1.3 times the sum of the covalent radii, which at a saddle can be a mere contact. Energies count from the surface before the step, with any arriving gas far away. An imaginary wavenumber is from DFT's curvature along a direction that the optimiser's model gave, so its size is a lower limit. Stiff vibrations are the harmonic ones above 1300 cm⁻¹, of the atoms around the reacting bonds alone. Atoms' moments are Hirshfeld's. A slab's gap and edges are those of the whole thin slab at its k-points, surface states and underside included, so they aren't the material's own. Where a molecule has no bound empty level, its LUMO is a state of its box. The dipole is the whole cell's, and is positive where its positive end is on top.", "in_order": [{"state": "the surface before the step", "is": "a minimum", "lengths_Å": {"Cl61–Ni23": 2.3, "Cl61–Ni24": 2.3}, "bonded_neighbours_Å": {"Ni23": "Cl66 2.30, Cl61 2.30, Cl48 2.32, Cl57 2.41, Cl58 2.41", "Ni24": "Cl62 2.30, Cl61 2.30, Cl59 2.33, Cl58 2.41, Cl60 2.41", "Cl61": "Ni24 2.30, Ni23 2.30"}, "bader_charges_e": {"Ni23": 1.11, "Ni24": 1.11, "Cl61": -0.57}, "moments_muB": {"cell": 48.0, "Ni23": 1.62}, "gap_eV": {"r²SCAN+rVV10": 1.77, "HSE06-D3(BJ)": 3.66}, "band_edges_from_the_vacuum_eV": {"r²SCAN+rVV10": {"highest_filled": -6.74, "lowest_empty": -4.97}, "HSE06-D3(BJ)": {"highest_filled": -7.54, "lowest_empty": -3.88}}, "dipole_e_Å": 0.0}, {"state": "the arriving gas", "is": "a molecule of CH₂O₂", "lengths_Å": {"H73–O74": 0.97}, "stiff_vibrations_per_cm": [1302, 1404, 1809, 3031, 3709], "bonded_neighbours_Å": {"H73": "O74 0.97", "O74": "H73 0.97, C75 1.34", "O76": "C75 1.20"}, "bader_charges_e": {"H73": 0.59, "O74": -1.15, "O76": -1.21}, "homo_lumo_gap_eV": {"r²SCAN+rVV10": 6.06, "HSE06-D3(BJ)": 7.47}}, {"state": "the path's start", "is": "a minimum", "energy_eV": -1.01, "lengths_Å": {"O76–Ni23": 2.04, "H73–Cl61": 2.05, "H73–O74": 0.99, "Cl61–Ni23": 2.39, "Cl61–Ni24": 2.33}, "stiff_vibrations_per_cm": [1387, 1429, 1712, 3081, 3218], "bonded_neighbours_Å": {"Ni23": "O76 2.04, Cl66 2.35, Cl61 2.39, Cl57 2.42, Cl48 2.43, Cl58 2.43", "Ni24": "Cl62 2.29, Cl59 2.31, Cl61 2.33, Cl58 2.39, Cl60 2.40", "Cl61": "Ni24 2.33, Ni23 2.39", "H73": "O74 0.99", "O74": "H73 0.99, C75 1.30", "O76": "C75 1.22, Ni23 2.04"}, "bader_charges_e": {"Ni23": 1.17, "Ni24": 1.11, "Cl61": -0.6, "H73": 0.62, "O74": -1.19, "O76": -1.23, "sum over the atoms from the gas": 0.03}, "moments_muB": {"cell": 48.0, "Ni23": 1.61}, "gap_eV": {"r²SCAN+rVV10": 1.68, "HSE06-D3(BJ)": 3.56}, "dipole_e_Å": 0.43}, {"state": "the saddle", "is": "a saddle", "energy_eV": 0.09, "lengths_Å": {"O76–Ni23": 1.99, "H73–Cl61": 1.31, "H73–O74": 1.91, "Cl61–Ni23": 2.58, "Cl61–Ni24": 2.71}, "angles_deg": {"Cl61–Ni23–O76": 86, "O74–H73–Cl61": 133, "Ni23–Cl61–H73": 93, "Ni24–Cl61–H73": 65}, "imaginary_wavenumber_per_cm": 192, "stiff_vibrations_per_cm": [1345, 1407, 1563, 2608, 3000], "bonded_neighbours_Å": {"Ni23": "O76 1.99, Cl66 2.34, Cl57 2.40, Cl58 2.41, Cl48 2.44, Cl61 2.58", "Ni24": "O74 2.04, Cl62 2.33, Cl58 2.37, Cl60 2.37, Cl59 2.41", "Cl61": "H73 1.31, Ni23 2.58", "H73": "Cl61 1.31", "O74": "C75 1.27, Ni24 2.04", "O76": "C75 1.25, Ni23 1.99"}, "bader_charges_e": {"Ni23": 1.18, "Ni24": 1.17, "Cl61": -0.32, "H73": 0.38, "O74": -1.25, "O76": -1.23}, "moments_muB": {"cell": 48.0, "Ni23": 1.62}, "gap_eV": {"r²SCAN+rVV10": 1.75, "HSE06-D3(BJ)": 3.64}, "dipole_e_Å": 0.14}, {"state": "the path's end", "is": "a minimum", "energy_eV": 0.06, "lengths_Å": {"O76–Ni23": 1.98, "H73–Cl61": 1.29, "H73–O74": 2.69, "Cl61–Ni23": 2.61, "Cl61–Ni24": 2.6}, "stiff_vibrations_per_cm": [1357, 1412, 1572, 2881, 2991], "bonded_neighbours_Å": {"Ni23": "O76 1.98, Cl66 2.34, Cl58 2.39, Cl57 2.39, Cl48 2.45, Cl61 2.61", "Ni24": "O74 1.98, Cl62 2.34, Cl58 2.39, Cl60 2.39, Cl59 2.44, Cl61 2.60", "Cl61": "H73 1.29, Ni24 2.60, Ni23 2.61", "H73": "Cl61 1.29", "O74": "C75 1.26, Ni24 1.98", "O76": "C75 1.26, Ni23 1.98"}, "bader_charges_e": {"Ni23": 1.18, "Ni24": 1.18, "Cl61": -0.26, "H73": 0.35, "O74": -1.24, "O76": -1.24}, "moments_muB": {"cell": 48.0, "Ni23": 1.62}, "gap_eV": {"r²SCAN+rVV10": 1.73, "HSE06-D3(BJ)": 3.62}, "dipole_e_Å": 0.14, "other_bonds_since_the_reactants": "Ni24–O74 formed"}, {"state": "the surface after the step", "is": "a minimum", "lengths_Å": {"O76–Ni23": 2.06}, "stiff_vibrations_per_cm": [1363, 1604, 3034], "bonded_neighbours_Å": {"Ni23": "O76 2.06, Cl66 2.29, Cl48 2.30, Cl57 2.38, Cl58 2.39", "Ni24": "O74 2.07, O76 2.19, Cl62 2.35, Cl59 2.38, Cl60 2.40, Cl58 2.45", "O74": "C75 1.24, Ni24 2.07", "O76": "C75 1.29, Ni23 2.06, Ni24 2.19"}, "bader_charges_e": {"Ni23": 1.16, "Ni24": 1.18, "O74": -1.19, "O76": -1.22}, "moments_muB": {"cell": 48.0, "Ni23": 1.63}, "gap_eV": {"r²SCAN+rVV10": 1.62, "HSE06-D3(BJ)": 3.48}, "band_edges_from_the_vacuum_eV": {"r²SCAN+rVV10": {"highest_filled": -6.67, "lowest_empty": -5.05}, "HSE06-D3(BJ)": {"highest_filled": -7.48, "lowest_empty": -3.99}}, "dipole_e_Å": 0.07, "other_bonds_since_the_reactants": "Ni24–O74 and Ni24–O76 formed"}, {"state": "the leaving gas", "is": "a molecule of HCl", "lengths_Å": {"H73–Cl61": 1.28}, "stiff_vibrations_per_cm": [2971], "bonded_neighbours_Å": {"Cl61": "H73 1.28", "H73": "Cl61 1.28"}, "bader_charges_e": {"Cl61": -0.29, "H73": 0.29}, "homo_lumo_gap_eV": {"r²SCAN+rVV10": 7.77, "HSE06-D3(BJ)": 8.29}}]}, "structures": {"about": "Positions in Å of the reacting groups and the atoms that hold them, with the vacuum along +z. The minima and saddles are r²SCAN+rVV10's. The slab is periodic in its plane, so two bonded atoms may be printed a cell apart.", "the path's start": "Ni23 9.68 2.05 13.68; Ni24 12.56 0.05 13.46; Cl48 9.74 2.11 11.25; Cl57 9.14 4.41 13.55; Cl58 12.09 2.39 13.57; Cl59 12.61 0.16 11.15; Cl60 14.92 0.48 13.55; Cl61 10.27 -0.27 13.71; Cl62 13.15 -2.13 13.88; Cl66 7.36 1.72 13.81; H73 9.63 -0.08 15.65; O74 9.46 0.23 16.58; C75 9.56 1.53 16.64; O76 9.77 2.29 15.71; H77 9.44 1.91 17.66", "the saddle": "Ni23 9.75 2.10 13.71; Ni24 12.62 0.22 13.66; Cl48 9.73 2.13 11.27; Cl57 9.20 4.44 13.61; Cl58 12.11 2.52 13.46; Cl59 12.64 0.18 11.26; Cl60 14.97 0.55 13.62; Cl61 10.00 -0.45 13.51; Cl62 13.14 -2.05 13.89; Cl66 7.44 1.79 13.95; H73 10.53 -0.56 14.70; O74 11.94 0.38 15.58; C75 11.15 1.21 16.14; O76 10.21 1.86 15.63; H77 11.28 1.32 17.23", "the path's end": "Ni23 9.78 2.14 13.72; Ni24 12.61 0.23 13.72; Cl48 9.74 2.14 11.28; Cl57 9.21 4.46 13.62; Cl58 12.12 2.55 13.46; Cl59 12.64 0.19 11.28; Cl60 14.98 0.56 13.62; Cl61 10.11 -0.44 13.43; Cl62 13.16 -2.04 13.95; Cl66 7.48 1.79 13.95; H73 9.93 -0.75 14.67; O74 12.11 0.50 15.62; C75 11.20 1.19 16.15; O76 10.22 1.78 15.62; H77 11.26 1.26 17.25"}, "run_times": ["search for a molecule's low forms with the learned potential OrbMol-v2, 2 runs (2 to 5 atoms): 9 to 11 s each on 8 vCPUs (AMD EPYC).", "search for the step's paths with the learned potential PET-MAD and D3(BJ) (77 atoms): 1,735 s on 16 vCPUs (AMD EPYC).", "r²SCAN+rVV10 relaxation, with the learned potential PET-MAD choosing the steps, 14 runs (72 to 77 atoms): 129 to 986 s each on 16 vCPUs (AMD EPYC, Intel Xeon).", "r²SCAN+rVV10 single point, with a search for lower electronic states, 17 runs (72 to 77 atoms): 85 to 246 s each on 16 vCPUs (AMD EPYC, Intel Xeon).", "r²SCAN+rVV10 relaxation of a molecule in the DFT code, with the learned potential PET-MAD choosing the steps, 3 runs (2 to 5 atoms): 15 to 24 s each on 8 vCPUs (AMD EPYC).", "r²SCAN+rVV10 single point of a molecule in the DFT code, with a search for lower electronic states, 5 runs (2 to 5 atoms): 13 to 40 s each on 8 vCPUs (AMD EPYC).", "r²SCAN+rVV10 search for saddles and their ends in the DFT code, with the learned potential PET-MAD choosing the steps (77 atoms): 3,430 s on 16 vCPUs (Intel Xeon).", "rev-vdW-DF2 single point of a molecule in the DFT code, with a search for lower electronic states, 4 runs (2 to 5 atoms): 12 to 21 s each on 8 vCPUs (AMD EPYC).", "RPBE single point of a molecule in the DFT code, with a search for lower electronic states, 4 runs (2 to 5 atoms): 8 to 13 s each on 8 vCPUs (AMD EPYC).", "HSE06-D3(BJ) single point of a molecule in the DFT code, with a search for lower electronic states, 4 runs (2 to 5 atoms): 10 to 28 s each on 8 vCPUs (AMD EPYC).", "ωB97M-V single point of a molecule in the DFT code, with a search for lower electronic states, 4 runs (2 to 5 atoms): 28 to 72 s each on 8 vCPUs (AMD EPYC).", "rev-vdW-DF2 single point, with a search for lower electronic states, 3 runs (72 to 75 atoms): 51 to 119 s each on 16 vCPUs (AMD EPYC).", "RPBE single point, with a search for lower electronic states, 3 runs (72 to 75 atoms): 32 to 70 s each on 16 vCPUs (AMD EPYC).", "HSE06-D3(BJ) single point, with a search for lower electronic states (72 atoms): 22 s on one H100.", "ωB97M-V single point, with a search for lower electronic states, 3 runs (72 to 75 atoms): 49 to 62 s each on one H200.", "rev-vdW-DF2 single points on 4 structures in the DFT code, with a search for lower electronic states (77 atoms): 469 s on 16 vCPUs (AMD EPYC).", "RPBE single points on 4 structures in the DFT code, with a search for lower electronic states (77 atoms): 271 s on 16 vCPUs (AMD EPYC).", "HSE06-D3(BJ) single points on 4 structures in the DFT code, with a search for lower electronic states (77 atoms): 67 s on one H200.", "ωB97M-V single points on 4 structures in the DFT code, with a search for lower electronic states (77 atoms): 204 s on one H200.", "r²SCAN+rVV10 force constants by finite differences in the DFT code, 5 runs (72 to 77 atoms): 1,014 to 2,055 s each on 16 vCPUs (AMD EPYC, Intel Xeon).", "r²SCAN+rVV10 force constants by finite differences in the DFT code, 2 runs (2 to 5 atoms): 23 to 71 s each on 8 vCPUs (AMD EPYC).", "search for bound states with the learned potential PET-MAD and D3(BJ) (77 atoms): 206 s on 16 vCPUs (AMD EPYC).", "HSE06-D3(BJ) single point, with a search for lower electronic states, 2 runs (72 to 75 atoms): 19 to 25 s each on one H200.", "search for low forms with the learned potential PET-MAD and D3(BJ) (75 atoms): 461 s on 16 vCPUs (Intel Xeon).", "anneals by molecular dynamics, and relaxations with a learned potential, and not DFT (75 atoms): 121 s on one shared H100.", "r²SCAN+rVV10 relaxation of a molecule in the DFT code, with the learned potential OrbMol-v2 choosing the steps, 2 runs (2 to 5 atoms): 13 to 16 s each on 16 vCPUs (AMD EPYC)."]}